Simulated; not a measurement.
{"step": "SiH2I2* → SiHI2* + H*", "covered_by": "CH3*, 12 in the cell, or 7.9 a nm²", "face": "TaSi₂(10-12)", "about": "Part of a network of reactions for the thermal atomic layer deposition of TaSi2 on itself. The slab was cut from the crystal at rev-vdW-DF2's lattice (a = 4.800, c = 6.586 Å), and is 7.6 Å thick, with its lowest 52% of atoms held and Si outermost. In rev-vdW-DF2 it had the lowest surface energy of 24 endings of 6 low-index faces that aren't polar, each in its smallest cell, at chemical potentials midway between those of the film's equilibria with its two neighbouring solids. In rev-vdW-DF2's tests of this slab with Cl, CO and an adatom, a finer k-mesh than the energies' moved an energy of adsorption by up to 0.009 eV (0.6%), a wider cell (where the site was the same) by 0.01 eV (0.7%), and more held layers by 0.06 eV (3.8%), where the percentages are of those energies' mean size.", "method": "Plane-wave PAW DFT in our DFT code. rev-vdW-DF2 made the structures and vibrations, from starts that learned potentials proposed, and r²SCAN+rVV10, optB88-vdW and RPBE are single points on those structures. optB88-vdW is close kin to rev-vdW-DF2, so their agreement shows little. RPBE has no dispersion, so it binds large fragments too weakly, to the slab and to each other. A star marks what is adsorbed. Energies are electronic, with no zero-point energy unless they say so. PET-MAD ran with D3 dispersion. The slab is Ta27Si60, with its lowest 45 atoms held, in a cell of 1.53 nm² by 25 Å, with a dipole correction. Its k-mesh is 2×2 shifted for structures and 3×3 shifted for energies, which are extrapolated from a Gaussian smearing of 0.2 eV. Each energy had a search for lower electronic states. rev-vdW-DF2's also tested for a magnet, and the other methods have spin only where it found one. In a bond or a structure the slab's atoms are marked (s) and the layer's (l), and z is from the slab's highest atom under the layer alone. Atoms count as bonded within 1.22 times the sum of their covalent radii plus 0.1 Å, and hollows of different stacking aren't told apart. Wavenumbers are with the slab held still, so by the reduced mass the stretch of a bond to one of its atoms is too low, by up to about half where that atom is much the lighter. The layer is held still too, so the stretch of a heavy atom's bond to one of its light atoms can be several times too low. The layer's copies are spectators, and whatever the equation names is added to them. Every structure has that same count, which stay whole on the slab but are arranged anew, and its energy is taken against the layer alone, as its own search arranged it, which needn't be the lowest way. What is added can squeeze the spectators into the rest of a small cell, which can cost more than on a wide face at this coverage. Only a metal atom that is added, bare or in a complex, may bond to spectators, and not if one of its ligands is their like. Any other bond to one counts as another species, and so as another step. Whether such a layer would form, or last at a process's temperature, isn't tested here. Each reactant and product is at its lowest found, in a cell of its own with the whole layer. But SiH2I2* was sought by landing the free molecule, so a lower form may lie behind a barrier. A path may pass through such a form, and the values still count from the given one.", "the_layer_alone_in_rev-vdW-DF2": {"copies_by_their_bonds": {"C to 1 Si": 7, "C to 1 Si and 1 Ta; H to 1 Ta": 3, "C to 1 Ta": 2}, "it_rebuilds_the_face": "It moves atoms of the slab by up to about 1.1 Å."}, "search": "The learned potential PET-MAD began 18 scans and 40 guesses with the bonds half made, tried tops in 64 further arrangements of the spectators, and refined the lowest. Another search began from a low pose of SiH2I2* that DFT had relaxed. DFT tried only the lowest few paths, and a lower one may exist. Moves between sites, of the spectators too, are taken to be faster than the step.", "known_errors": ["Against 15 barriers of small molecules on Ru, Rh, Ir and NiAl, derived from measurements (three are those of functionals that match molecular beams, one of them RPBE), the mean absolute error was 0.41 eV (46% of the mean size) in rev-vdW-DF2, 0.50 (55%) in r²SCAN+rVV10, 0.35 (39%) in optB88-vdW and 0.16 (18%) in RPBE. On average rev-vdW-DF2 put the 7 from the gas 0.56 eV (77%) too low, the 5 splittings on the surface 0.29 eV (31%) too low and the 3 recombinations 0.28 eV (22%) too high. In rev-vdW-DF2, 29 differences between them of over 0.2 eV (0.87 on average) were 58% off, and 86% had the right sign. So rev-vdW-DF2 missed our pass mark (0.2 eV and 25%, with differences under 50% off and 85% right in sign). RPBE met it. Trends between faces are barely tested. No measured case had a halogen, a precursor or a large ligand, or was on Mo or a silicide.", "That check is of clean faces. Among spectators only two values were checked, water's binding among O on Ru and CO's barrier to burning among O on Rh (with 0.44 of a layer, against the measured 0.5), and the mean absolute error was 0.18 eV (20% of the mean size) in rev-vdW-DF2, 0.33 (37%) in r²SCAN+rVV10, 0.18 (21%) in optB88-vdW and 0.27 (30%) in RPBE. These are too few for a pass.", "A lower arrangement may exist. A fragment that is no step's reactant has seldom had such a start.", "Of 161 random states and tops on covered faces, a search twice as long from another seed found one lower by over 0.1 eV for 29 (18%), by 1.12 eV at most, and only a higher one for 25. It found one for 1 of the 2 that had none.", "In 14 random cases with no spin in the narrower cells, VASP's r²SCAN+rVV10 gave the saddles' heights over their two ends within 0.008 eV of this program's on average (1.0% of their mean size), and 0.04 eV at worst."], "outcome": "The top is a saddle that was converged on DFT's forces, with a negative curvature along its mode. DFT relaxations from its two sides gave the structures before and after it. Those could stop at 0.05 eV/Å, so either may be a shelf and no true minimum. The saddle's mode hardly changes the reacting Si–H distance, so it's mainly another motion, such as a turn, a slide or an approach to the slab.", "top_above_the_reactants_eV": {"covered": {"rev-vdW-DF2": 0.67, "r²SCAN+rVV10": 0.58, "optB88-vdW": 0.71, "RPBE": 1.45, "range": "0.87 eV, 102% of their mean size (0.13 eV without RPBE)"}, "clean": {"rev-vdW-DF2": 0.02, "r²SCAN+rVV10": 0.01, "optB88-vdW": 0.16, "RPBE": -0.13}}, "top_above_the_free_molecule_eV": {"covered": {"rev-vdW-DF2": 0.22, "r²SCAN+rVV10": 0.07, "optB88-vdW": 0.17, "RPBE": 1.74, "range": "1.67 eV, 304% of their mean size (0.15 eV without RPBE)", "signs": "agree"}, "clean": {"rev-vdW-DF2": -1.14, "r²SCAN+rVV10": -1.14, "optB88-vdW": -0.99, "RPBE": -0.07}}, "top_above_the_products_eV": {"covered": {"rev-vdW-DF2": 1.69, "r²SCAN+rVV10": 1.79, "optB88-vdW": 1.61, "RPBE": 1.26, "range": "0.53 eV, 33% of their mean size (0.18 eV without RPBE)"}, "clean": {"rev-vdW-DF2": 0.48, "r²SCAN+rVV10": 0.52, "optB88-vdW": 0.56, "RPBE": 0.39}}, "reaction_energy_eV": {"covered": {"rev-vdW-DF2": -1.02, "r²SCAN+rVV10": -1.21, "optB88-vdW": -0.9, "RPBE": 0.18, "range": "1.39 eV, 168% of their mean size (0.31 eV without RPBE)", "signs": "differ, but only by RPBE's"}, "clean": {"rev-vdW-DF2": -0.46, "r²SCAN+rVV10": -0.51, "optB88-vdW": -0.41, "RPBE": -0.52}}, "rise_of_the_top_from_the_clean_face_eV": {"rev-vdW-DF2": 1.36, "r²SCAN+rVV10": 1.21, "optB88-vdW": 1.15, "RPBE": 1.81, "range": "0.66 eV, 48% of their mean size (0.21 eV without RPBE)", "signs": "agree"}, "rates": {"about": "By transition-state theory, at kT/h over the highest in free energy of the top and the two sides, with no tunnelling, diffusion or count of equivalent paths. Where two fragments meet, a constant is per site, and is to be multiplied by both coverages. The adsorbate's atoms vibrate harmonically on a rigid slab, with imaginary modes and those under 50 cm⁻¹ raised to that, which understates the entropy of what is loosely bound. They leave out the layer's own vibrations and the entropy of its arrangements.", "°C": [200, 300, 400], "forward": {"rev-vdW-DF2_zero_point_change_to_the_top_eV": -0.07, "rev-vdW-DF2_prefactor_over_the_top_at_300_°C_per_s": "2.4e+12", "log10_rate_constant_per_s": {"rev-vdW-DF2": [6.0, 7.1, 7.9], "r²SCAN+rVV10": [6.9, 7.9, 8.6], "optB88-vdW": [5.5, 6.8, 7.6], "RPBE": [-2.3, 0.3, 2.1], "range": [9.2, 7.6, 6.5], "range_without_RPBE": [1.4, 1.1, 1.0]}}, "backward": {"rev-vdW-DF2_zero_point_change_to_the_top_eV": -0.06, "rev-vdW-DF2_prefactor_over_the_top_at_300_°C_per_s": "2.4e+13", "log10_rate_constant_per_s": {"rev-vdW-DF2": [-4.1, -1.0, 1.2], "r²SCAN+rVV10": [-5.1, -1.8, 0.5], "optB88-vdW": [-3.2, -0.3, 1.8], "RPBE": [0.5, 2.8, 4.4], "range": [5.6, 4.6, 3.9], "range_without_RPBE": [1.9, 1.5, 1.3]}}, "from_the_gas": {"about": "Of an ideal gas that is trapped at every collision, and then either leaves or takes this step, on 15 sites a nm². It assumes a free way to where the path begins, which may be a ready hole in the layer, so the real chance may be orders of magnitude lower.", "collisions_per_site_and_s_at_10_Pa": [4800.0, 4400.0, 4000.0], "log10_chance_per_collision_if_the_way_in_is_free": {"rev-vdW-DF2": [-6.6, -6.0, -5.6], "r²SCAN+rVV10": [-5.0, -4.7, -4.5], "optB88-vdW": [-6.0, -5.6, -5.3], "RPBE": [-22.8, -19.4, -17.0], "range": [17.8, 14.7, 12.5], "range_without_RPBE": [1.6, 1.3, 1.1]}}}, "in_rev-vdW-DF2": {"apart": {"SiH2I2*": "it lies clear of the slab", "H*": "H to 1 Si and 1 Ta", "SiHI2*": "Si to 1 Ta"}, "along_the_path": {"before": {"eV_against_the_top_on_the_structures_mesh": -0.42, "parting_Si2–H3_Å": 1.49, "bonded": "it lies clear of the slab"}, "top": {"eV_against_the_top_on_the_structures_mesh": 0.0, "parting_Si2–H3_Å": 1.59, "bonded": "H to 1 Ta"}, "after": {"eV_against_the_top_on_the_structures_mesh": -0.78, "parting_Si2–H3_Å": 2.25, "bonded": "Si to 1 Ta; H to 1 Si and 1 Ta"}}, "at_the_top": {"bonds_to_the_slab_Å": {"H3–Ta(s)": [2.07]}, "own_bonds_Å": {"I1–Si2": 2.49, "Si2–H3": 1.59, "Si2–H4": 1.48, "Si2–I5": 2.51}, "bader_charge_e": -0.18, "bader_charges_e": {"I1": -0.44, "Si2": 1.94, "H3": -0.6, "H4": -0.61, "I5": -0.46}, "work_function_eV": {"the_layer_alone": 3.86, "with_it": 3.87}, "wavenumbers_cm-1": "146i 30 44 47 54 68 91 137 299 348 692 741 807 1454 2231", "to_the_nearest_spectators_Å": ["I5–H(l) 2.83", "I5–H(l) 2.90", "I1–H(l) 3.01"], "structure_Å": "I1 0.00 0.00 3.41; Si2 1.58 -1.68 2.46; H3 2.16 -1.65 0.98; H4 1.07 -3.00 2.89; I5 3.66 -1.48 3.87; Ta(s) 1.47 -1.89 -0.96; H(l) 3.88 0.21 1.61; H(l) 3.27 -3.98 2.45; H(l) -1.17 -2.55 2.31"}}, "notes": ["SiH2I2* is bound differently on the clean face (I to 1 Si and 1 Ta; Si to 1 Si; I to 1 Ta), so the two faces' values are of unlike states.", "The clean face's top is no saddle.", "The two faces' tops are bound in unlike ways, so their difference includes a change of path.", "Where a top lies below the reactants or the products, the barrier is only the rise to the higher of those.", "In RPBE the reactant lies above the free molecule at this structure, so barriers and rates from that state mean little there."], "doubts": ["Some of these results are doubtful; see the notes after them."], "notes_on_the_results": {"doubts": ["SiH2I2*, with the layer, moves an atom of the slab by about 1.14 Å, so it doesn't simply lie on the face as that was cut.", "In rev-vdW-DF2 1 of 5 starts of SiH2I2* didn't stay as they were. The lowest of those became SiHI2* + H*, 1.50 eV above the given state, which may be short-lived.", "On PET-MAD 38 of 112 starts of SiH2I2* broke up, so it may split where it reaches the slab, as most of those starts put it in a ready hole in the layer. Its state is only the lowest that stayed whole.", "In rev-vdW-DF2 3 of 5 starts of SiH2I2* on the clean face didn't stay as they were. The lowest of those became SiHI* + H* + I*, 0.74 eV below the given state, which may be short-lived.", "On PET-MAD 26 of 112 starts of SiH2I2* on the clean face broke up, so it may split as it lands. Its state is only the lowest that stayed whole.", "H*, with the layer, moves an atom of the slab by about 1.3 Å, so it doesn't simply lie on the face as that was cut.", "SiHI2*, with the layer, moves an atom of the slab by about 1.55 Å, so it doesn't simply lie on the face as that was cut.", "In rev-vdW-DF2 2 of 5 starts of SiHI2* on the clean face didn't stay as they were. The lowest of those became SiHI* + I*, 0.58 eV below the given state, which may be short-lived.", "The top, with the layer, moves an atom of the slab by about 1.45 Å, so it doesn't simply lie on the face as that was cut."]}, "run_times": ["a search for a fragment's layers with the learned potential PET-MAD (167 atoms): 6,184 s on 16 vCPUs (AMD EPYC).", "anneals by molecular dynamics, and relaxations with a learned potential, and not DFT (135 atoms): 141 s on one shared H100.", "relaxations with a learned potential, and not DFT (135 atoms): 2 s on one shared H100.", "rev-vdW-DF2 relaxation of a slab in our DFT code, 5 runs (135 atoms): 178 to 429 s each on 16 vCPUs (AMD EPYC, Intel Xeon).", "rev-vdW-DF2 single point on a slab in our DFT code, with a search for lower electronic states, 3 runs (135 to 140 atoms): 43 to 559 s each on 16 vCPUs (AMD EPYC, Intel Xeon).", "a search for a fragment's poses with the learned potential PET-MAD (92 atoms): 1,098 s on 16 vCPUs (AMD EPYC).", "a search for a step's saddles with the learned potential PET-MAD, 3 runs (92 to 140 atoms): 696 to 3,076 s each on 16 vCPUs (AMD EPYC, Intel Xeon).", "a search for a fragment's poses among spectators with the learned potential PET-MAD (140 atoms): 2,315 s on 16 vCPUs (AMD EPYC).", "rev-vdW-DF2 search for a saddle and its ends in our DFT code, with the learned potential PET-MAD choosing the steps, 2 runs (140 atoms): 1,402 to 4,752 s each on 16 vCPUs (Intel Xeon).", "r²SCAN+rVV10 single point on a slab in our DFT code, with a search for lower electronic states, 2 runs (135 to 140 atoms): 309 to 357 s each on 16 vCPUs (AMD EPYC, Intel Xeon).", "optB88-vdW single point on a slab in our DFT code, with a search for lower electronic states, 2 runs (135 to 140 atoms): 123 to 128 s each on 16 vCPUs (AMD EPYC, Intel Xeon).", "RPBE single point on a slab in our DFT code, with a search for lower electronic states, 2 runs (135 to 140 atoms): 123 to 200 s each on 16 vCPUs (AMD EPYC, Intel Xeon).", "rev-vdW-DF2 force constants of an adsorbate by finite differences in our DFT code (140 atoms): 906 s on 16 vCPUs (Intel Xeon)."]}